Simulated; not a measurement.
{"formula": "Tl2CuF8", "space_group": "C2/m", "property": "band gap", "method": {"name": "HSE06, without phonons or spin–orbit coupling, but for the values that name the coupling", "program": "dft", "known_error": "In our tests on 44 magnetic insulators of 3d metals, HSE06 missed the measured gap, mostly an edge of absorption, by 0.7 eV on average, and was usually too wide."}, "notes": ["Whether the gap is direct is judged in the zone of the magnetic cell, which is twice as large as the crystal's primitive cell and folds its bands.", "That is with the moments along c, and is only an estimate, since a magnet's band edges may be other states in the two methods.", "The remaining notes are on the crystal's structure and ground state.", "r²SCAN can choose the wrong magnetic order, or give one to a crystal that really has none."], "values": {"band_gap_eV": 2.23, "gap_type": "indirect", "least_direct_gap_eV": 2.67, "band_gap_with_spin_orbit_eV": 2.24, "sizes_of_the_largest_moments_within_atomic_spheres_μB": {"Cu": 0.82}}, "structure": {"cell": {"a": 9.142, "b": 6.893, "c": 4.754, "beta": 105.73}, "sites": [["Tl", "4i", 0.324, 0, 0.6008], ["Cu", "2a", 0, 0, 0], ["F", "4i", 0.1236, 0, 0.7508], ["F", "4i", 0.426, 0, 0.22], ["F", "8j", 0.1509, 0.1946, 0.2621]], "relaxed_in": "r²SCAN", "starting_structure": "a calculated one from the Alexandria database"}, "ground_state": {"method": "r²SCAN", "program": "dft", "energy_above_hull_meV_per_atom": 20, "band_gap_eV": 0.16, "band_gap_with_spin_orbit_eV": 0.17, "magnetic_order": "antiferromagnetic"}, "notes_on_the_results": {"notes": ["The gap with spin–orbit coupling is HSE06's, plus the 0.01 eV that the coupling adds to the gap in r²SCAN on this structure.", "The coupling changes the ground state's gap by at most a third, and on average narrows its direct gaps by under a third of the least one, so the bands are taken not to be inverted by it."]}, "run_times": {"this_property": ["HSE06 single point with band energies, 2 runs (22 atoms, 36 k-points, spin-polarised): 44 s (bands at 5 k-points) and 81 s (bands at 3 k-points) on 16 vCPUs (Intel Xeon)."]}}